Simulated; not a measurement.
{"fragment": "SiH2CH3", "formula": "SiCH5", "covered_by": "F*, 24 in the cell, or 15.7 a nm²", "face": "TaSi₂(10-12)", "about": "Part of a network of reactions for the thermal atomic layer deposition of TaSi2 on itself. The slab was cut from the crystal at rev-vdW-DF2's lattice (a = 4.800, c = 6.586 Å), and is 7.6 Å thick, with its lowest 52% of atoms held and Si outermost. In rev-vdW-DF2 it had the lowest surface energy of 24 endings of 6 low-index faces that aren't polar, each in its smallest cell, at chemical potentials midway between those of the film's equilibria with its two neighbouring solids. In rev-vdW-DF2's tests of this slab with Cl, CO and an adatom, a finer k-mesh than the energies' moved an energy of adsorption by up to 0.009 eV (0.6%), a wider cell (where the site was the same) by 0.01 eV (0.7%), and more held layers by 0.06 eV (3.8%), where the percentages are of those energies' mean size.", "method": "Plane-wave PAW DFT in our DFT code. rev-vdW-DF2 made the structures and vibrations, from starts that learned potentials proposed, and r²SCAN+rVV10, optB88-vdW and RPBE are single points on those structures. optB88-vdW is close kin to rev-vdW-DF2, so their agreement shows little. RPBE has no dispersion, so it binds large fragments too weakly, to the slab and to each other. A star marks what is adsorbed. Energies are electronic, with no zero-point energy unless they say so. PET-MAD ran with D3 dispersion. The slab is Ta27Si60, with its lowest 45 atoms held, in a cell of 1.53 nm² by 25 Å, with a dipole correction. Its k-mesh is 2×2 shifted for structures and 3×3 shifted for energies, which are extrapolated from a Gaussian smearing of 0.2 eV. Each energy had a search for lower electronic states. rev-vdW-DF2's also tested for a magnet, and the other methods have spin only where it found one. In a bond or a structure the slab's atoms are marked (s) and the layer's (l), and z is from the slab's highest atom under the layer alone. Atoms count as bonded within 1.22 times the sum of their covalent radii plus 0.1 Å, and hollows of different stacking aren't told apart. Wavenumbers are with the slab held still, so by the reduced mass the stretch of a bond to one of its atoms is too low, by up to about half where that atom is much the lighter. The layer is held still too, so the stretch of a heavy atom's bond to one of its light atoms can be several times too low. The layer's copies are spectators, and whatever the equation names is added to them. Every structure has that same count, which stay whole on the slab but are arranged anew, and its energy is taken against the layer alone, as its own search arranged it, which needn't be the lowest way. What is added can squeeze the spectators into the rest of a small cell, which can cost more than on a wide face at this coverage. Only a metal atom that is added, bare or in a complex, may bond to spectators, and not if one of its ligands is their like. Any other bond to one counts as another species, and so as another step. Whether such a layer would form, or last at a process's temperature, isn't tested here.", "the_layer_alone_in_rev-vdW-DF2": {"copies_by_their_bonds": {"F to 1 Si": 12, "F to 1 Si and 1 Ta": 11, "F to 2 Si": 1}, "it_rebuilds_the_face": "It moves atoms of the slab by up to about 1.8 Å."}, "known_errors": ["Against 9 binding energies of H, O and small molecules on Ru, Rh and Ir, derived from measurements, the mean absolute error was 0.33 eV (29% of the mean size) in rev-vdW-DF2, 0.49 (43%) in r²SCAN+rVV10, 0.33 (29%) in optB88-vdW and 0.29 (25%) in RPBE. In rev-vdW-DF2, all of them were too strong. RPBE's error is mostly that of NH₃ and two alkanes, which it binds too weakly or not at all. In rev-vdW-DF2, 7 differences between them of over 0.2 eV (0.61 on average) were 25% off, and 100% had the right sign. So rev-vdW-DF2 missed our pass mark (0.2 eV and 25%, with differences under 50% off and 85% right in sign). Trends between faces are barely tested. No measured case had a halogen, a precursor or a large ligand, or was on Mo or a compound.", "That check is of clean faces. Among spectators only two values were checked, water's binding among O on Ru and CO's barrier to burning among O on Rh (with 0.44 of a layer, against the measured 0.5), and the mean absolute error was 0.18 eV (20% of the mean size) in rev-vdW-DF2, 0.33 (37%) in r²SCAN+rVV10, 0.18 (21%) in optB88-vdW and 0.27 (30%) in RPBE. These are too few for a pass.", "A lower arrangement may exist. A fragment that is no step's reactant has seldom had such a start.", "Of 161 random states and tops on covered faces, a search twice as long from another seed found one lower by over 0.1 eV for 29 (18%), by 1.12 eV at most, and only a higher one for 25. It found one for 1 of the 2 that had none.", "In 14 random cases with no spin in the narrower cells, VASP's r²SCAN+rVV10 gave the saddles' heights over their two ends within 0.008 eV of this program's on average (1.0% of their mean size), and 0.04 eV at worst."], "search": "The learned potential PET-MAD relaxed 118 starts, and then 64 changes to the lowest. Some were set aside, as one of the slab's atoms left its site (14 starts); it bonded to a spectator (13 starts); a spectator rose out of contact with the slab (9 starts); it broke up (4 starts). Another learned potential relaxed the lowest again. DFT relaxed 3 of the proposed structures.", "reaction": "CH4(g) + SiH4(g) → SiH2CH3* + 1.5 H2(g)", "its_energy_eV": {"covered": {"r²SCAN+rVV10": -0.39, "optB88-vdW": -0.36, "RPBE": 0.41, "signs": "differ, but only by RPBE's"}, "clean": {"rev-vdW-DF2": -0.83, "r²SCAN+rVV10": -0.9, "optB88-vdW": -0.62, "RPBE": -0.04}}, "rise_from_the_clean_face_eV": {"r²SCAN+rVV10": 0.51, "optB88-vdW": 0.25, "RPBE": 0.45, "signs": "agree"}, "in_rev-vdW-DF2": {"bonded": "Si to 1 Si", "bonded_on_the_clean_face": "Si to 2 Si and 2 Ta; H to 1 Ta (×2)", "bonds_to_the_slab_Å": {"Si5–Si(s)": [2.4]}, "own_bonds_Å": {"C1–H2": 1.1, "C1–H3": 1.1, "C1–H4": 1.1, "C1–Si5": 1.87, "Si5–H6": 1.5, "Si5–H7": 1.5}, "bader_charge_e": 0.29, "bader_charges_e": {"C1": -0.73, "H2": 0.04, "H3": 0.05, "H4": 0.04, "Si5": 2.16, "H6": -0.62, "H7": -0.64}, "work_function_eV": {"the_layer_alone": 6.09, "with_it": 5.72}, "wavenumbers_cm-1": "51 82 90 159 191 250 412 582 656 694 835 863 903 1244 1404 1406 2107 2143 2954 3026 3062", "to_the_nearest_spectators_Å": ["H3–F(l) 2.61", "H3–F(l) 2.65", "H6–F(l) 2.77"], "structure_Å": "C1 0.00 0.00 1.95; H2 0.03 -0.26 3.02; H3 0.83 0.69 1.74; H4 -0.95 0.52 1.75; Si5 0.11 -1.60 0.98; H6 -1.02 -2.51 1.34; H7 1.39 -2.33 1.23; Si(s) -0.02 -1.45 -1.41; F(l) 1.86 2.95 0.95; F(l) 2.68 0.88 -0.15; F(l) -2.36 -4.09 -0.50"}, "notes_on_the_results": {"doubts": ["SiH2CH3*, with the layer, moves an atom of the slab by about 1.79 Å, so it doesn't simply lie on the face as that was cut."]}, "run_times": ["a search for a fragment's layers with the learned potential PET-MAD (123 atoms): 4,101 s on 16 vCPUs (AMD EPYC).", "anneals by molecular dynamics, and relaxations with a learned potential, and not DFT (111 atoms): 147 s on one shared H100.", "relaxations with a learned potential, and not DFT, 2 runs (111 to 118 atoms): 1 to 2 s each on one shared H100.", "rev-vdW-DF2 relaxation of a slab in our DFT code, 8 runs (111 to 118 atoms): 88 to 675 s each on 16 vCPUs (AMD EPYC, Intel Xeon).", "rev-vdW-DF2 single point on a slab in our DFT code, with a search for lower electronic states, 6 runs (111 to 118 atoms): 29 to 782 s each on 16 vCPUs (AMD EPYC, Intel Xeon).", "a search for a fragment's poses with the learned potential PET-MAD (94 atoms): 200 s on 16 vCPUs (AMD EPYC).", "a search for a fragment's poses among spectators with the learned potential PET-MAD (118 atoms): 1,010 s on 16 vCPUs (AMD EPYC).", "r²SCAN+rVV10 single point on a slab in our DFT code, with a search for lower electronic states, 3 runs (111 to 118 atoms): 210 to 861 s each on 16 vCPUs (AMD EPYC, Intel Xeon).", "optB88-vdW single point on a slab in our DFT code, with a search for lower electronic states, 3 runs (111 to 118 atoms): 70 to 243 s each on 16 vCPUs (AMD EPYC, Intel Xeon).", "RPBE single point on a slab in our DFT code, with a search for lower electronic states, 3 runs (111 to 118 atoms): 65 to 154 s each on 16 vCPUs (AMD EPYC, Intel Xeon).", "rev-vdW-DF2 force constants of an adsorbate by finite differences in our DFT code, 2 runs (118 atoms): 567 to 1,287 s each on 16 vCPUs (Intel Xeon)."]}